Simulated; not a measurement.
{"formula": "MgScCrS4", "space_group": "Imma", "property": "band gap", "method": {"name": "HSE06, without phonons or spin–orbit coupling", "program": "dft", "known_error": "In our tests on 44 magnetic insulators of 3d metals, HSE06 missed the measured gap, mostly an edge of absorption, by 0.7 eV on average, and was usually too wide."}, "notes": ["Whether the gap is direct is judged in the zone of the magnetic cell, which is twice as large as the crystal's primitive cell and folds its bands.", "HSE06 can open a false gap in a magnetic chalcogenide, pnictide or intermetallic compound of V, Cr, Fe, Co or Ni that is really a metal, or make a real gap far too wide: in one of our tests three times the measured one.", "Excitations within a partly filled d shell can absorb light far below this gap.", "The remaining notes are on the crystal's structure and ground state.", "r²SCAN can choose the wrong magnetic order, or give one to a crystal that really has none."], "values": {"band_gap_eV": 2.52, "gap_type": "indirect", "least_direct_gap_eV": 2.67}, "structure": {"cell": {"a": 7.35, "b": 7.394, "c": 10.421}, "sites": [["Mg", "4e", 0, 0.25, 0.6237], ["Sc", "4a", 0, 0, 0], ["Cr", "4c", 0.25, 0.25, 0.25], ["S", "8h", 0, 0.0287, 0.247], ["S", "8i", 0.2386, 0.25, 0.0162]], "relaxed_in": "r²SCAN", "starting_structure": "a calculated one from the Materials Project"}, "ground_state": {"method": "r²SCAN", "program": "dft", "energy_above_hull_meV_per_atom": 27, "band_gap_eV": 1.74, "magnetic_order": "antiferromagnetic"}, "run_times": {"this_property": ["HSE06 single point with band energies (28 atoms, 18 k-points, bands at 8 k-points, spin-polarised): 54 s on 32 vCPUs (AMD EPYC)."]}}